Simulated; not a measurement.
{"material": "amorphous Si₀.₅Sm₀.₅O₁.₂₇N₀.₃₂ on Si₃Ge", "family": "amorphous insulators on silicon, germanium and other cubic channels", "design": {"channel": "Si3Ge", "host": "Si", "guest": "Sm", "share": 0.5, "nitrogen": 0.2}, "what": "one periodic stack of amorphous Si₀.₅Sm₀.₅O₁.₂₇N₀.₃₂ and Si₃Ge(001), with two interfaces", "formula": "Sm24Ge24N18O73Si88", "method": "A stack is periodic, with two abrupt interfaces on Si₃Ge(001), and has no native oxide, interlayer, hydrogen or fixed charge. The insulator has just enough extra anions to take the electrons of the faces' cut bonds. The channel is an unstrained, ordered cell of eight atoms, and not a random alloy. The insulator was melted and quenched between the faces by the learned potential PET-MAD, with every mass set to 25 u, under restraints that keep the channel whole, its back bonds free of anions, the anions apart and the film unpolarised. Then r²SCAN relaxed it for up to about eight steps at one k-point, with the channel's inner planes held, and lined up the two sides by the potentials at their atoms. The insulator's edges are medians over 6 cells of the glass alone, which PET-MAD quenched and r²SCAN relaxed. They are from PBE0 with 1/ε∞ of exact exchange, in one snapshot of PET-MAD's zero-point and 300 K vibrations. The channel's edges are HSE06's at r²SCAN's lattice, with the valence edge raised as spin–orbit coupling raises r²SCAN's. The code is our DFT code, but for the channel's lattice and spin–orbit shift and the glass's ε∞, which are VASP's.", "check_against_measurements": {"summary": "This method failed its check, against internal photoemission from one group on 12 channels and photoemission from seven groups on silicon. Between channels, a change in the insulator's conduction edge over the channel's valence edge was 0.68 eV off (root mean square), where 0.5 was allowed and predicting no change gives 0.70. A change of insulator was 0.69 eV off for electrons, against 0.64, and 0.87 for holes, against 0.92. Without silica, both were about twice as far off as predicting no change. Against internal photoemission, the conduction edges of insulators other than silica lay 0.5 eV too low on silicon, on average, and 0.5 eV too high on germanium. Barriers for holes were 0.7 eV too high on average, and Al₂O₃'s and HfO₂'s on silicon 0.9 to 2.3 eV too high. Nine of the alloy channels weren't compared, SiGe among them. The channel's gap, which the barrier for electrons subtracts, is unchecked, as are the density, the permittivity and the bonds.", "properties": {}}, "known_limit": "Where our DFT code holds a lanthanide's 4f shell in the core, it uses pslibrary's PAW files with an added f projector. That projector was set by agreement with VASP, so a repeat in VASP isn't wholly independent.", "caveats": ["The potential feels no long-range field, and it sets where the ions near the interface end up, and so the interface's dipole. Melting eight pairs again in r²SCAN moved their mean barriers by up to 0.7 eV, and the standard errors leave that out.", "A stack has a gap if r²SCAN gives it over 0.3 eV at its one k-point. The others are averaged in, and the mean is unsound if they are the majority.", "The learned potential treated Sm as Y. DFT has Sm with its 4f shell in the core, so the edges leave out any 4f levels.", "By our own rule, a cell is partly crystallised if its cations' strongest Bragg peak is over half a perfect crystal's. Glassy ones have 0.15 to 0.4 of it, and some lie between.", "The hybrid's gaps of these glasses can miss those of real films by about 2 eV either way. Silica's is 9.9 eV against a measured 8.9 (Afanas'ev and Stesmans, 2000)."], "against_photoemission": "This very pair wasn't compared. In the check's Si₀.₅₇Hf₀.₄₃O₁.₂₆N₀.₄₉ on Si, the insulator's conduction edge over the channel's valence edge is 0.38 eV above one group's measured value, and the barrier for holes is 0.60 eV above one group's measured value. Nitrogen moves the valence edge, and this design may miss by another amount.", "this_stack": {"electron_barrier_ev": 3.069, "hole_barrier_ev": 1.45, "r2scan_gap_at_one_k_point_ev": 0.373}, "mean_of_all_stacks": {"electron_barrier_ev": 2.366, "hole_barrier_ev": 2.153, "percent_with_a_gap": 50.0}, "partly_crystallised": false, "strongest_bragg_peak_of_the_cations": 0.168, "mean_atom_of_the_channel_faces": {"bonds_to_insulator_anions": 1.812, "bonds_to_insulator_cations": 0.062, "bonds_along_the_face": 0.125, "share_with_under_four_bonds": 0.062}, "largest_force_left_ev_angstrom": 0.589, "quench_ps": 13.8, "structure_from_learned_potential": {"lattice_angstrom": [[10.99, 0.0, 0.0], [0.0, 10.99, 0.0], [0.0, 0.0, 32.024]], "sites_fractional": [["Si", 0.9806, 0.0072, 0.4451], ["Si", 0.3043, 0.2945, 0.4255], ["Si", 0.0152, 0.5339, 0.4387], ["Si", 0.2378, 0.7188, 0.4301], ["Si", 0.5185, 0.0377, 0.4266], ["Si", 0.7212, 0.241, 0.4295], ["Si", 0.4556, 0.4715, 0.4282], ["Si", 0.7959, 0.7961, 0.4314], ["Ge", 0.1206, 0.3787, 0.3934], ["Si", 0.3842, 0.1409, 0.3819], ["Ge", 0.1214, 0.8842, 0.3957], ["Si", 0.3705, 0.62, 0.3832], ["Ge", 0.616, 0.3797, 0.3857], ["Si", 0.8774, 0.1308, 0.3917], ["Ge", 0.6307, 0.8819, 0.389], ["Si", 0.8901, 0.6421, 0.3886], ["Si", 0.0005, 0.2509, 0.3466], ["Ge", 0.2499, 0.0013, 0.3461], ["Si", 0.0104, 0.7592, 0.3443], ["Ge", 0.2432, 0.4955, 0.3425], ["Si", 0.5049, 0.2568, 0.3393], ["Ge", 0.7563, 0.0064, 0.3443], ["Si", 0.5029, 0.752, 0.345], ["Ge", 0.7558, 0.5095, 0.346], ["Si", 0.1236, 0.1264, 0.3003], ["Si", 0.3764, 0.3736, 0.3003], ["Si", 0.1236, 0.6264, 0.3003], ["Si", 0.3764, 0.8736, 0.3003], ["Si", 0.6236, 0.1264, 0.3003], ["Si", 0.8764, 0.3736, 0.3003], ["Si", 0.6236, 0.6264, 0.3003], ["Si", 0.8764, 0.8736, 0.3003], ["Si", 0.9986, 0.0014, 0.2583], ["Si", 0.2514, 0.2486, 0.2583], ["Si", 0.9986, 0.5014, 0.2583], ["Si", 0.2514, 0.7486, 0.2583], ["Si", 0.4986, 0.0014, 0.2583], ["Si", 0.7514, 0.2486, 0.2583], ["Si", 0.4986, 0.5014, 0.2583], ["Si", 0.7514, 0.7486, 0.2583], ["Ge", 0.1236, 0.3736, 0.2154], ["Si", 0.3764, 0.1264, 0.2154], ["Ge", 0.1236, 0.8736, 0.2154], ["Si", 0.3764, 0.6264, 0.2154], ["Ge", 0.6236, 0.3736, 0.2154], ["Si", 0.8764, 0.1264, 0.2154], ["Ge", 0.6236, 0.8736, 0.2154], ["Si", 0.8764, 0.6264, 0.2154], ["Si", 0.9986, 0.2486, 0.1716], ["Ge", 0.2514, 0.0014, 0.1716], ["Si", 0.9986, 0.7486, 0.1716], ["Ge", 0.2514, 0.5014, 0.1716], ["Si", 0.4986, 0.2486, 0.1716], ["Ge", 0.7514, 0.0014, 0.1716], ["Si", 0.4986, 0.7486, 0.1716], ["Ge", 0.7514, 0.5014, 0.1716], ["Si", 0.1236, 0.1264, 0.1287], ["Si", 0.3764, 0.3736, 0.1287], ["Si", 0.1236, 0.6264, 0.1287], ["Si", 0.3764, 0.8736, 0.1287], ["Si", 0.6236, 0.1264, 0.1287], ["Si", 0.8764, 0.3736, 0.1287], ["Si", 0.6236, 0.6264, 0.1287], ["Si", 0.8764, 0.8736, 0.1287], ["Si", 0.998, 0.0014, 0.0879], ["Si", 0.254, 0.2442, 0.0858], ["Si", 0.9985, 0.4976, 0.087], ["Si", 0.2501, 0.7532, 0.0859], ["Si", 0.5004, 0.9936, 0.0879], ["Si", 0.7551, 0.2511, 0.0841], ["Si", 0.4997, 0.4995, 0.0851], ["Si", 0.7484, 0.7487, 0.0862], ["Ge", 0.1244, 0.3688, 0.0439], ["Si", 0.378, 0.1114, 0.0446], ["Ge", 0.1022, 0.8637, 0.0438], ["Si", 0.3838, 0.6373, 0.0435], ["Ge", 0.6216, 0.3709, 0.0394], ["Si", 0.8987, 0.1336, 0.0423], ["Ge", 0.6097, 0.8604, 0.0425], ["Si", 0.8683, 0.6163, 0.0458], ["Si", 0.0481, 0.2315, 0.9913], ["Ge", 0.2403, 0.9804, 0.0011], ["Si", 0.9964, 0.7184, 0.9977], ["Ge", 0.231, 0.5286, 0.007], ["Si", 0.5114, 0.2152, 0.9997], ["Ge", 0.7354, 0.019, 0.0123], ["Si", 0.5201, 0.7097, 0.9887], ["Ge", 0.7513, 0.5017, 0.994], ["O", 0.1278, 0.5379, 0.5565], ["Sm", 0.428, 0.7012, 0.875], ["O", 0.875, 0.1467, 0.6373], ["O", 0.1123, 0.5205, 0.9036], ["O", 0.297, 0.5174, 0.6675], ["Sm", 0.1441, 0.9188, 0.8904], ["Sm", 0.3479, 0.4023, 0.5372], ["O", 0.3366, 0.3821, 0.6058], ["Sm", 0.6522, 0.4932, 0.7338], ["O", 0.7815, 0.5666, 0.6827], ["O", 0.5545, 0.9828, 0.5451], ["Sm", 0.5297, 0.7809, 0.7735], ["Sm", 0.139, 0.4987, 0.6255], ["Si", 0.8387, 0.1184, 0.586], ["O", 0.4402, 0.0957, 0.6096], ["O", 0.7941, 0.6115, 0.8665], ["O", 0.1051, 0.6192, 0.9902], ["Sm", 0.5918, 0.1218, 0.7577], ["Si", 0.2075, 0.6662, 0.5549], ["Si", 0.1753, 0.1703, 0.5022], ["O", 0.1496, 0.2978, 0.528], ["Sm", 0.708, 0.837, 0.5219], ["Sm", 0.9733, 0.3932, 0.546], ["O", 0.5813, 0.8096, 0.6855], ["O", 0.3402, 0.8288, 0.651], ["N", 0.1095, 0.8022, 0.6796], ["O", 0.3348, 0.7441, 0.4685], ["O", 0.2068, 0.6537, 0.7415], ["O", 0.4656, 0.7301, 0.9439], ["O", 0.1719, 0.7971, 0.5339], ["O", 0.6553, 0.2495, 0.8251], ["Sm", 0.2472, 0.1402, 0.6245], ["O", 0.089, 0.0857, 0.859], ["N", 0.4939, 0.5301, 0.4762], ["O", 0.7633, 0.4035, 0.5466], ["O", 0.3699, 0.6812, 0.8048], ["O", 0.9727, 0.2741, 0.952], ["O", 0.8133, 0.4559, 0.7765], ["O", 0.6036, 0.7459, 0.8423], ["Sm", 0.7462, 0.5784, 0.6027], ["Si", 0.3253, 0.5993, 0.7646], ["Sm", 0.4364, 0.6613, 0.6644], ["Sm", 0.8034, 0.7638, 0.7131], ["O", 0.6247, 0.1325, 0.4435], ["O", 0.5784, 0.7019, 0.6152], ["O", 0.4784, 0.9584, 0.7506], ["O", 0.236, 0.9098, 0.9543], ["Si", 0.9857, 0.817, 0.8006], ["N", 0.7591, 0.952, 0.9609], ["O", 0.9432, 0.4991, 0.4812], ["Si", 0.5682, 0.0553, 0.5886], ["Sm", 0.8884, 0.2917, 0.7511], ["O", 0.1978, 0.6991, 0.6068], ["N", 0.8738, 0.901, 0.4613], ["Sm", 0.7322, 0.4354, 0.8348], ["N", 0.6283, 0.1278, 0.9832], ["N", 0.6837, 0.1682, 0.5858], ["O", 0.0792, 0.8006, 0.8385], ["O", 0.4154, 0.2474, 0.9614], ["Sm", 0.449, 0.9792, 0.683], ["O", 0.787, 0.7828, 0.6425], ["O", 0.5055, 0.0783, 0.8518], ["O", 0.9317, 0.2026, 0.5607], ["Si", 0.0508, 0.0985, 0.8102], ["O", 0.711, 0.0326, 0.8157], ["N", 0.0336, 0.1738, 0.7085], ["Si", 0.6579, 0.0485, 0.9368], ["Si", 0.4275, 0.3785, 0.7843], ["O", 0.3325, 0.2738, 0.6759], ["O", 0.2631, 0.0565, 0.6943], ["O", 0.8522, 0.9797, 0.5679], ["O", 0.8619, 0.377, 0.8814], ["Si", 0.2465, 0.4692, 0.9111], ["O", 0.2392, 0.3178, 0.9076], ["O", 0.9602, 0.216, 0.8119], ["Si", 0.4295, 0.6565, 0.4986], ["N", 0.9358, 0.5076, 0.6158], ["O", 0.965, 0.9745, 0.9169], ["N", 0.9649, 0.9799, 0.7902], ["O", 0.6818, 0.6754, 0.7534], ["O", 0.5292, 0.3308, 0.5432], ["O", 0.2393, 0.0766, 0.5365], ["O", 0.723, 0.712, 0.4646], ["Si", 0.6485, 0.1263, 0.8513], ["O", 0.0262, 0.5666, 0.6929], ["O", 0.5481, 0.451, 0.795], ["Sm", 0.6883, 0.2575, 0.6633], ["Si", 0.8103, 0.9491, 0.7909], ["Sm", 0.2409, 0.2276, 0.7334], ["Si", 0.6459, 0.8146, 0.639], ["Sm", 0.7232, 0.5207, 0.4902], ["O", 0.3505, 0.5257, 0.8823], ["O", 0.1822, 0.1677, 0.9725], ["O", 0.3181, 0.0969, 0.9066], ["N", 0.1523, 0.9607, 0.6117], ["O", 0.699, 0.2809, 0.7327], ["N", 0.8885, 0.3502, 0.6815], ["N", 0.3016, 0.4454, 0.7705], ["Sm", 0.0583, 0.9614, 0.5502], ["Si", 0.8641, 0.8745, 0.9319], ["O", 0.2853, 0.23, 0.472], ["N", 0.8306, 0.8091, 0.8134], ["N", 0.0641, 0.0788, 0.4821], ["O", 0.4336, 0.991, 0.4634], ["O", 0.4265, 0.2379, 0.7727], ["Sm", 0.0891, 0.9785, 0.7211], ["Si", 0.9809, 0.2356, 0.6635], ["O", 0.7554, 0.3327, 0.4656], ["O", 0.5273, 0.9844, 0.9244], ["O", 0.6531, 0.3944, 0.6132], ["O", 0.7532, 0.6598, 0.5428], ["Si", 0.1938, 0.8321, 0.6367], ["Si", 0.0869, 0.694, 0.7157], ["Sm", 0.9237, 0.1911, 0.8906], ["O", 0.576, 0.1221, 0.6905], ["O", 0.6179, 0.9509, 0.6221], ["Si", 0.7497, 0.7479, 0.8536], ["O", 0.0913, 0.2823, 0.6322], ["N", 0.9321, 0.7478, 0.9518], ["O", 0.5139, 0.4372, 0.6749], ["Si", 0.2908, 0.212, 0.9366], ["O", 0.7547, 0.9471, 0.7442], ["O", 0.3539, 0.8909, 0.8726], ["Si", 0.6534, 0.3214, 0.5688], ["Sm", 0.9258, 0.537, 0.9143], ["Sm", 0.3755, 0.9193, 0.5192], ["O", 0.4426, 0.6326, 0.7329], ["O", 0.294, 0.4832, 0.9598], ["Si", 0.3812, 0.3979, 0.6557], ["O", 0.1342, 0.6224, 0.4484], ["Si", 0.9069, 0.4967, 0.6676], ["O", 0.6346, 0.6211, 0.9904], ["N", 0.721, 0.124, 0.8967], ["N", 0.9937, 0.7661, 0.7502], ["Si", 0.4275, 0.009, 0.8882], ["N", 0.3438, 0.6101, 0.5394], ["O", 0.7734, 0.8336, 0.8938], ["O", 0.5184, 0.7666, 0.5134], ["O", 0.1673, 0.0971, 0.7791]]}, "structure_after_r2scan": {"lattice_angstrom": [[10.99, 0.0, 0.0], [0.0, 10.99, 0.0], [0.0, 0.0, 32.024]], "sites_fractional": [["Si", 0.9768, 0.002, 0.4415], ["Si", 0.2979, 0.2894, 0.4249], ["Si", 0.0101, 0.5308, 0.436], ["Si", 0.2358, 0.713, 0.4296], ["Si", 0.5118, 0.0329, 0.4267], ["Si", 0.7227, 0.2297, 0.4295], ["Si", 0.4464, 0.4639, 0.4284], ["Si", 0.7901, 0.7894, 0.4294], ["Ge", 0.1168, 0.3754, 0.393], ["Si", 0.3808, 0.1385, 0.3817], ["Ge", 0.1251, 0.88, 0.3935], ["Si", 0.3706, 0.6168, 0.3821], ["Ge", 0.615, 0.3792, 0.3866], ["Si", 0.8743, 0.1267, 0.3877], ["Ge", 0.624, 0.8786, 0.3888], ["Si", 0.8861, 0.6387, 0.3869], ["Si", 0.9994, 0.2497, 0.3454], ["Ge", 0.2502, 0.0012, 0.3449], ["Si", 0.0081, 0.7569, 0.344], ["Ge", 0.2409, 0.4932, 0.3424], ["Si", 0.504, 0.2547, 0.3401], ["Ge", 0.7513, 0.0013, 0.3436], ["Si", 0.501, 0.7497, 0.3445], ["Ge", 0.7542, 0.5067, 0.3455], ["Si", 0.1236, 0.1264, 0.3003], ["Si", 0.3764, 0.3736, 0.3003], ["Si", 0.1236, 0.6264, 0.3003], ["Si", 0.3764, 0.8736, 0.3003], ["Si", 0.6236, 0.1264, 0.3003], ["Si", 0.8764, 0.3736, 0.3003], ["Si", 0.6236, 0.6264, 0.3003], ["Si", 0.8764, 0.8736, 0.3003], ["Si", 0.9986, 0.0014, 0.2583], ["Si", 0.2514, 0.2486, 0.2583], ["Si", 0.9986, 0.5014, 0.2583], ["Si", 0.2514, 0.7486, 0.2583], ["Si", 0.4986, 0.0014, 0.2583], ["Si", 0.7514, 0.2486, 0.2583], ["Si", 0.4986, 0.5014, 0.2583], ["Si", 0.7514, 0.7486, 0.2583], ["Ge", 0.1236, 0.3736, 0.2154], ["Si", 0.3764, 0.1264, 0.2154], ["Ge", 0.1236, 0.8736, 0.2154], ["Si", 0.3764, 0.6264, 0.2154], ["Ge", 0.6236, 0.3736, 0.2154], ["Si", 0.8764, 0.1264, 0.2154], ["Ge", 0.6236, 0.8736, 0.2154], ["Si", 0.8764, 0.6264, 0.2154], ["Si", 0.9986, 0.2486, 0.1716], ["Ge", 0.2514, 0.0014, 0.1716], ["Si", 0.9986, 0.7486, 0.1716], ["Ge", 0.2514, 0.5014, 0.1716], ["Si", 0.4986, 0.2486, 0.1716], ["Ge", 0.7514, 0.0014, 0.1716], ["Si", 0.4986, 0.7486, 0.1716], ["Ge", 0.7514, 0.5014, 0.1716], ["Si", 0.1236, 0.1264, 0.1287], ["Si", 0.3764, 0.3736, 0.1287], ["Si", 0.1236, 0.6264, 0.1287], ["Si", 0.3764, 0.8736, 0.1287], ["Si", 0.6236, 0.1264, 0.1287], ["Si", 0.8764, 0.3736, 0.1287], ["Si", 0.6236, 0.6264, 0.1287], ["Si", 0.8764, 0.8736, 0.1287], ["Si", 0.9983, 0.9993, 0.0874], ["Si", 0.2539, 0.2446, 0.0862], ["Si", 0.0017, 0.4955, 0.087], ["Si", 0.2496, 0.7541, 0.0863], ["Si", 0.5011, 0.9919, 0.0881], ["Si", 0.7577, 0.2474, 0.085], ["Si", 0.496, 0.5037, 0.0859], ["Si", 0.7469, 0.7502, 0.0864], ["Ge", 0.1273, 0.3689, 0.043], ["Si", 0.3757, 0.1089, 0.0458], ["Ge", 0.1042, 0.8625, 0.0428], ["Si", 0.3798, 0.6385, 0.0434], ["Ge", 0.6066, 0.3541, 0.0429], ["Si", 0.8976, 0.1305, 0.0418], ["Ge", 0.6127, 0.8635, 0.0418], ["Si", 0.8832, 0.6281, 0.0459], ["Si", 0.0457, 0.2312, 0.9935], ["Ge", 0.2404, 0.983, 0.0014], ["Si", 0.0055, 0.7215, 0.9941], ["Ge", 0.2315, 0.5285, 0.0056], ["Si", 0.5046, 0.2051, 0.9993], ["Ge", 0.7368, 0.0188, 0.0113], ["Si", 0.5155, 0.7173, 0.9908], ["Ge", 0.7194, 0.5212, 0.0166], ["O", 0.1195, 0.5236, 0.557], ["Sm", 0.4183, 0.6911, 0.8767], ["O", 0.8661, 0.1356, 0.6383], ["O", 0.1737, 0.5542, 0.8966], ["O", 0.2786, 0.4704, 0.676], ["Sm", 0.1404, 0.9031, 0.891], ["Sm", 0.3363, 0.3902, 0.536], ["O", 0.3279, 0.3729, 0.6066], ["Sm", 0.6267, 0.4931, 0.7372], ["O", 0.7675, 0.5558, 0.6841], ["O", 0.5585, 0.9757, 0.5412], ["Sm", 0.5133, 0.7819, 0.7754], ["Sm", 0.1248, 0.4814, 0.6283], ["Si", 0.8303, 0.1069, 0.5877], ["O", 0.4282, 0.0818, 0.6011], ["O", 0.7933, 0.6158, 0.8706], ["O", 0.1017, 0.6107, 0.9839], ["Sm", 0.5817, 0.1153, 0.7592], ["Si", 0.1968, 0.6523, 0.5558], ["Si", 0.1655, 0.164, 0.5003], ["O", 0.1376, 0.2883, 0.5267], ["Sm", 0.7071, 0.8286, 0.5236], ["Sm", 0.9576, 0.3839, 0.5451], ["O", 0.559, 0.801, 0.6856], ["O", 0.3135, 0.8217, 0.6556], ["N", 0.0773, 0.7846, 0.677], ["O", 0.3288, 0.7389, 0.4684], ["O", 0.2101, 0.6472, 0.734], ["O", 0.4602, 0.7367, 0.9461], ["O", 0.1499, 0.7753, 0.5329], ["O", 0.6876, 0.2335, 0.8202], ["Sm", 0.23, 0.1277, 0.6187], ["O", 0.1067, 0.077, 0.8595], ["N", 0.4813, 0.5224, 0.476], ["O", 0.7473, 0.3856, 0.5455], ["O", 0.3448, 0.6782, 0.8064], ["O", 0.9726, 0.2792, 0.9546], ["O", 0.7913, 0.4591, 0.7835], ["O", 0.5965, 0.736, 0.8452], ["Sm", 0.7226, 0.5631, 0.6042], ["Si", 0.3097, 0.59, 0.7667], ["Sm", 0.4041, 0.6457, 0.6678], ["Sm", 0.7981, 0.7629, 0.7111], ["O", 0.6218, 0.1253, 0.4416], ["O", 0.5462, 0.6886, 0.6158], ["O", 0.4559, 0.957, 0.7495], ["O", 0.2393, 0.908, 0.9552], ["Si", 0.9764, 0.7946, 0.8043], ["N", 0.7558, 0.9519, 0.96], ["O", 0.9379, 0.4961, 0.478], ["Si", 0.563, 0.0438, 0.5859], ["Sm", 0.861, 0.2837, 0.7587], ["O", 0.1956, 0.684, 0.6079], ["N", 0.8748, 0.8936, 0.4562], ["Sm", 0.7132, 0.4363, 0.8432], ["N", 0.6269, 0.1279, 0.983], ["N", 0.6764, 0.1563, 0.5848], ["O", 0.0529, 0.7597, 0.846], ["O", 0.411, 0.2483, 0.9626], ["Sm", 0.4313, 0.9827, 0.6808], ["O", 0.7598, 0.7667, 0.6393], ["O", 0.5066, 0.0913, 0.8508], ["O", 0.9294, 0.183, 0.5616], ["Si", 0.0578, 0.0864, 0.8117], ["O", 0.7029, 0.0072, 0.82], ["N", 0.0066, 0.1592, 0.7146], ["Si", 0.6568, 0.0514, 0.936], ["Si", 0.4037, 0.369, 0.789], ["O", 0.3582, 0.2377, 0.6726], ["O", 0.2334, 0.0518, 0.6895], ["O", 0.8367, 0.9669, 0.5693], ["O", 0.8847, 0.3923, 0.8819], ["Si", 0.2808, 0.4647, 0.9117], ["O", 0.2314, 0.3217, 0.9122], ["O", 0.9653, 0.2019, 0.8151], ["Si", 0.4207, 0.6492, 0.4993], ["N", 0.9178, 0.4859, 0.6176], ["O", 0.9626, 0.9817, 0.9168], ["N", 0.9686, 0.9607, 0.7987], ["O", 0.6701, 0.6837, 0.7527], ["O", 0.5181, 0.3017, 0.5361], ["O", 0.225, 0.0703, 0.5348], ["O", 0.7175, 0.707, 0.4627], ["Si", 0.6559, 0.1208, 0.8505], ["O", 0.0123, 0.5505, 0.6952], ["O", 0.5266, 0.4351, 0.8019], ["Sm", 0.671, 0.2583, 0.6636], ["Si", 0.8118, 0.9398, 0.7936], ["Sm", 0.2182, 0.2296, 0.728], ["Si", 0.6182, 0.7998, 0.6387], ["Sm", 0.711, 0.5102, 0.4882], ["O", 0.4038, 0.4891, 0.8864], ["O", 0.179, 0.162, 0.9734], ["O", 0.3199, 0.1013, 0.9068], ["N", 0.1394, 0.9414, 0.6079], ["O", 0.6694, 0.2874, 0.7337], ["N", 0.8714, 0.3376, 0.6854], ["N", 0.2796, 0.441, 0.7757], ["Sm", 0.0402, 0.9464, 0.5472], ["Si", 0.8621, 0.8804, 0.9304], ["O", 0.2779, 0.2261, 0.4713], ["N", 0.8196, 0.794, 0.8119], ["N", 0.0575, 0.0775, 0.477], ["O", 0.4246, 0.9856, 0.4626], ["O", 0.407, 0.2327, 0.7727], ["Sm", 0.0734, 0.9661, 0.7237], ["Si", 0.9627, 0.2212, 0.669], ["O", 0.7678, 0.3153, 0.4654], ["O", 0.5275, 0.9886, 0.9222], ["O", 0.6148, 0.3809, 0.6079], ["O", 0.7494, 0.642, 0.542], ["Si", 0.1727, 0.8185, 0.6369], ["Si", 0.075, 0.6803, 0.7156], ["Sm", 0.9317, 0.1935, 0.8897], ["O", 0.591, 0.0976, 0.6903], ["O", 0.5962, 0.9347, 0.6194], ["Si", 0.7433, 0.7462, 0.8547], ["O", 0.0839, 0.2676, 0.6418], ["N", 0.9396, 0.7556, 0.949], ["O", 0.5055, 0.4329, 0.6739], ["Si", 0.2863, 0.2097, 0.9381], ["O", 0.7687, 0.9553, 0.7457], ["O", 0.3558, 0.8969, 0.8701], ["Si", 0.6355, 0.3032, 0.5655], ["Sm", 0.9713, 0.561, 0.9036], ["Sm", 0.3706, 0.9148, 0.5223], ["O", 0.4358, 0.6133, 0.738], ["O", 0.3133, 0.4884, 0.9612], ["Si", 0.3783, 0.3745, 0.6561], ["O", 0.1287, 0.6198, 0.4451], ["Si", 0.8908, 0.4821, 0.6701], ["O", 0.6319, 0.6218, 0.9868], ["N", 0.7203, 0.1328, 0.8972], ["N", 0.9943, 0.7491, 0.7539], ["Si", 0.4275, 0.0157, 0.8862], ["N", 0.334, 0.6034, 0.5391], ["O", 0.7726, 0.8414, 0.892], ["O", 0.5143, 0.7546, 0.5133], ["O", 0.1658, 0.0879, 0.7776]]}, "definitions": "The barrier for holes is the channel's valence edge less the insulator's, and that for electrons is the insulator's conduction edge less the channel's. By our own rule, the glass's valence edge passes over one filled level for every 20 anions, which in oxides usually puts it 0.2 to 0.7 eV under the highest, and with nitrogen can put it further. Its conduction edge passes over up to as many empty levels that are spread over fewer than ten atoms.", "run_times": ["r²SCAN and HSE06 on the channel's crystal in our DFT code (8 atoms): 120 s on 16 vCPUs (Intel Xeon).", "melt, quench and vibrations of the glass with PET-MAD, 6 runs (109 atoms): 1,698 to 2,359 s each on 4 vCPUs (AMD EPYC).", "r²SCAN relaxation of the glass in our DFT code, 6 runs (109 atoms): 157 to 579 s each on 16 vCPUs (AMD EPYC, Intel Xeon).", "levels of the glass in our DFT code, once with HSE06 and twice with dielectric-dependent PBE0, 6 runs (109 atoms): 177 to 545 s each on 16 vCPUs (AMD EPYC, Intel Xeon).", "melt and quench of the insulator on the channel with PET-MAD, 10 runs (227 atoms): 694 to 3,083 s each on 16 vCPUs (AMD EPYC, Intel Xeon).", "r²SCAN relaxation of the stack in our DFT code, 10 runs (227 atoms): 159 to 442 s each on 16 vCPUs (AMD EPYC, Intel Xeon)."]}